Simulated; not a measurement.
{"formula": "Ca5InSi2", "space_group": "I4/mcm", "property": "relaxed structure and formation energy", "method": {"name": "r²SCAN", "program": "dft", "known_error": "On alloys and other crystals with few anions or none in our tests, it missed measured formation enthalpies by 0.05 eV per atom and volumes by 1.5% on average. Its competing phases and elements may have used any of our builds. Put on one zero, their energies agreed within 0.13 meV per atom in nine of ten, but about one magnetic run in fifty ended in another state."}, "notes": ["A learned potential took the relaxation's first steps, and DFT finished it. No distortion of lower symmetry was looked for, except any that an order of spins or orbitals brings, so the crystal may be unstable against one.", "The hull is built from a list of measured and predicted phases of these elements, in the same method. Most of those were relaxed by a learned potential and then loosely by DFT, which in a few left the potential's cell as it was.", "The states at the Fermi level are averaged over about 0.1 eV.", "A label such as Ca1 counts that element's sites, in the structure's order.", "The formation energy is relative to fcc Ca, tetragonal In and diamond Si.", "Our list of phases has no other structure of this formula, so none was compared."], "caution": "Some of these results are doubtful; see the notes after them.", "values": {"formation_energy_eV_per_atom": -0.559, "energy_above_hull_meV_per_atom": 0, "cohesive_energy_eV_per_atom": 3.33, "band_gap_eV": 0.0, "states_at_fermi_level_per_eV_per_atom": 0.37, "unenhanced_sommerfeld_coefficient_mJ_per_K2_per_mol_of_atoms": 0.88, "density_g_per_cm3": 2.66, "volume_Å3_per_atom": 28.97, "magnetic_order": "antiferromagnetic", "kind_of_order_is_decided_in_this_method": true, "net_moment_μB_per_formula_unit": 0.0, "dimensions_of_bonding": 3, "is_polar": false, "nearest_neighbours_Å": {"Si–Si": 2.43, "Ca–Si": 3.09, "Ca–In": 3.36}, "neighbours": {"Ca1": "4 Si at 3.15 Å, 8 Ca at 3.54 Å and 2 In at 3.82 Å", "Ca2": "3 Si (2 at 3.09 and 1 at 3.12 Å), 2 In at 3.36 Å and 4 Ca (2 at 3.54, 1 at 3.85 and 1 at 3.90 Å)", "In": "10 Ca (8 at 3.36 and 2 at 3.82 Å)", "Si": "1 Si at 2.43 Å and 8 Ca (4 at 3.09, 2 at 3.12 and 2 at 3.15 Å)"}, "lowest_mixture_of_other_formulas": [{"formula": "Ca2Si", "space_group": "Pnma", "share_of_atoms": 0.75, "formation_energy_eV_per_atom": -0.544, "structure_is_from": "the Materials Project"}, {"formula": "CaIn", "space_group": "I4/mmm", "share_of_atoms": 0.25, "formation_energy_eV_per_atom": -0.586, "structure_is_from": "the Materials Project"}], "energy_above_that_mixture_meV_per_atom": -4}, "structure": {"cell": {"a": 7.789, "c": 15.277}, "sites": [["Ca", "4c", 0, 0, 0], ["Ca", "16l", 0.1771, 0.6771, 0.1355], ["In", "4a", 0, 0, 0.25], ["Si", "8h", 0.3895, 0.8895, 0]], "relaxed_in": "r²SCAN", "before_relaxation": {"source": "a guess, made by putting other elements into another crystal's structure, and relaxing or resizing it with learned potentials", "space_group": "I4/mcm", "cell": {"a": 7.792, "c": 15.284}, "sites": [["Ca", "4c", 0, 0, 0], ["Ca", "16l", 0.1787, 0.6787, 0.1361], ["In", "4a", 0, 0, 0.25], ["Si", "8h", 0.3914, 0.8914, 0]]}}, "notes_on_the_results": {"notes": ["The relaxed crystal is itself among the listed phases, one built by analogy with a form of Nd₅InSi₂.", "DFT often gives a metal weak moments that the real one lacks, so this one's may not be real."]}, "run_times": {"relaxation_and_ground_state": ["The learned potential PET-MAD, first guess at the structure, which DFT may not use (16 atoms): 11 s on 4 vCPUs (AMD EPYC).", "r²SCAN single point, 4 runs (16 atoms): from 10 s (75 k-points, light settings) to 69 s (75 k-points, spin-polarised, light settings) on 4 vCPUs (AMD EPYC), summing to 2.0 min.", "r²SCAN single point, 8 runs (spin-polarised): from 13 s (16 atoms, 128 k-points, light settings) to 47 s (32 atoms, 64 k-points, light settings) on 16 vCPUs (AMD EPYC), summing to 3.7 min.", "r²SCAN relaxation (16 atoms, 5×5×5 k-mesh, spin-polarised, 5 steps): 27 s on 16 vCPUs (AMD EPYC).", "r²SCAN single point with band energies (32 atoms, 100 k-points, bands at 45 k-points, spin-polarised): 68 s on 16 vCPUs (AMD EPYC).", "Together these used 94 vCPU-minutes."]}}